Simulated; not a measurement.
{"formula": "Sr2Bi2O7", "space_group": "Imma", "property": "lattice thermal conductivity", "of": {"temperature_K": 300}, "method": {"name": "the phonons' Boltzmann equation with three-phonon, four-phonon and isotope scattering, and wave-like tunnelling between branches, on forces from r²SCAN", "program": "The DFT code, phono3py 4.13 and FourPhonon 1.3, with our own scripts for the force constants", "known_error": "In our test of r²SCAN near 300 K on 7 crystals with such strongly damped phonons, it was typically a factor of 1.4 from the measured value, and mostly too low."}, "notes": ["The crystal is taken as perfectly ordered, and any mixing of its elements on one kind of site, as in a solid solution, would usually lower the conductivity, and greatly if their masses differ widely.", "The conductivity is a mean over directions, for the perfect lattice as it is at 0 K, whether or not that survives to this temperature.", "The force constants were fitted to the forces in 64 randomly displaced supercells, with Born charges found by perturbation theory with r²SCAN.", "The strongest bonds set the cubic forces' share, which says little of a loosely held atom.", "The carriers' medians are weighted by the heat that each mode carries, and that of the free path needn't be the product of the other two. These medians follow whichever modes still carry the heat, so more scattering can raise them.", "Branches are counted from the lowest at each wavevector.", "The phonons' mesh has 250 wavevectors, and a listed mode's share of the heat is that of all its equivalent wavevectors together. The modes nearest Γ also stand for the longer waves that the mesh misses, so their shares, and those of the lowest frequencies, depend on the mesh. The four-phonon rates are sampled at random, so the lifetime and share of a mode that is scattered mostly that way can be far off.", "Tunnelling between branches is in the conductivity, and is left out of the shares of the heat and of the medians.", "The grains' walls are taken to scatter every phonon. The values by axis within one grain have the bulk crystal's tunnelling.", "An element's sites are numbered in the order in which the structure lists them.", "Wavevectors q are in the reciprocal axes of the conventional cell. After ≡ comes the shortest equivalent one.", "The vibrations are calculated without spin–orbit coupling, which can shift them with such heavy atoms."], "caution": "Some of these results are doubtful; see the notes after them.", "structure": {"cell": {"a": 7.814, "b": 10.811, "c": 7.892}, "sites": [["Sr", "4a", 0, 0, 0], ["Sr", "4c", 0.25, 0.25, 0.25], ["Bi", "4b", 0, 0, 0.5], ["Bi", "4d", 0.25, 0.25, 0.75], ["O", "4e", 0, 0.25, 0.8526], ["O", "8h", 0, 0.0949, 0.2747], ["O", "16j", 0.2115, 0.1185, 0.5599]], "relaxed_in": "r²SCAN", "starting_structure": "a guess, made by putting other elements into another crystal's structure, and relaxing or resizing it with learned potentials"}, "values": {"conductivity_W_per_m_K": 2.0, "conductivity_by_axis_W_per_m_K": {"a": 2.2, "b": 2.4, "c": 1.5}, "isotopically_pure_conductivity_W_per_m_K": 2.0, "conductivity_in_100_nm_grains_W_per_m_K": 1.5, "conductivity_by_axis_within_one_100_nm_grain_W_per_m_K": {"a": 1.6, "b": 1.8, "c": 1.2}, "frequency_below_which_heat_is_carried_in_100_nm_grains_cm-1": {"50%": 57, "90%": 314}, "percent_of_heat_by_the_lowest_three_branches_in_100_nm_grains": 53, "lattice_thermal_diffusivity_mm2_per_s": 0.9, "isochoric_heat_capacity_MJ_per_m3_K": 2.25, "heat_carriers": {"median_free_path_nm": 30, "median_speed_km_per_s": 2.6, "median_lifetime_ps": 11, "percent_of_heat_capacity_that_carries_half_the_heat": 0.31}, "frequency_below_which_heat_is_carried_cm-1": {"50%": 42, "90%": 227}, "percent_of_heat_by_frequency_cm-1": {"0 to 50": 61, "50 to 100": 16, "100 to 150": 8, "150 to 200": 4, "200 to 250": 2, "250 to 300": 2, "300 to 350": 1, "350 to 400": 1, "over 400": 5}, "percent_of_heat_by_branch": {"1": 24, "2": 30, "3": 14, "4": 1, "5": 2, "6": 3, "7 to 66": 27}, "modes_that_carry_the_most_heat": [{"branch": 2, "at": "q = (1/5, 1/5, 0)", "equivalent_wavevectors": 4, "frequency_cm-1": 30, "speed_km_per_s": 2.7, "lifetime_ps": 38, "percent_of_heat": 5.9}, {"branch": 2, "at": "q = (0, 1/5, 0)", "equivalent_wavevectors": 2, "frequency_cm-1": 20, "speed_km_per_s": 3.3, "lifetime_ps": 65, "percent_of_heat": 5.8}, {"branch": 3, "at": "q = (1/5, 0, 0)", "equivalent_wavevectors": 2, "frequency_cm-1": 47, "speed_km_per_s": 5.3, "lifetime_ps": 15, "percent_of_heat": 5.7}, {"branch": 1, "at": "q = (1/5, 0, 0)", "equivalent_wavevectors": 2, "frequency_cm-1": 23, "speed_km_per_s": 2.6, "lifetime_ps": 60, "percent_of_heat": 5.5}, {"branch": 2, "at": "q = (0, 1/5, 1/5)", "equivalent_wavevectors": 4, "frequency_cm-1": 30, "speed_km_per_s": 2.7, "lifetime_ps": 34, "percent_of_heat": 5.3}, {"branch": 1, "at": "q = (0, 0, 1/5)", "equivalent_wavevectors": 2, "frequency_cm-1": 23, "speed_km_per_s": 2.6, "lifetime_ps": 49, "percent_of_heat": 4.5}, {"branch": 3, "at": "q = (0, 1/5, 0)", "equivalent_wavevectors": 2, "frequency_cm-1": 32, "speed_km_per_s": 5.0, "lifetime_ps": 19, "percent_of_heat": 4.0}, {"branch": 1, "at": "q = (1/5, 1/5, 0)", "equivalent_wavevectors": 4, "frequency_cm-1": 29, "speed_km_per_s": 2.6, "lifetime_ps": 22, "percent_of_heat": 3.0}], "heat_capacity_weighted_anharmonic_linewidth_percent_of_frequency": 5.8, "that_linewidth_without_four_phonon_scattering_percent": 3.9, "cubic_forces_at_classical_thermal_displacements_percent_of_harmonic": 16, "four_phonon_percent_of_heat_carrying_phonons_scattering": 21, "tunnelling_percent_of_conductivity": 24}, "ground_state": {"method": "r²SCAN", "program": "dft", "energy_above_hull_meV_per_atom": 0, "magnetic_order": "none"}, "notes_on_the_results": {"notes": ["The conductivity would be 40% higher without four-phonon scattering, and unchanged in the relaxation-time approximation.", "Our own correction for the longest sound waves, which phono3py's mesh samples poorly, gives 15% of the conductivity.", "Tunnelling isn't calculated again for the mean values without four-phonon scattering, with one isotope of each element and in grains, but is held at 0.47 W/(m K).", "By the fitted force constants, the lowest optical mode at Γ is 57 cm⁻¹, with 75% of its kinetic energy on Sr (73% on Sr1) and 16% on O (10% on O1); and the lowest mode of the waves that double the cell, at the zone-boundary point q = (0, 0, 1) ≡ (0, 1, 0), is 41 cm⁻¹, with 53% of its kinetic energy on Sr (53% on Sr1), 34% on O (16% on O1 and 16% on O3) and 12% on Bi (12% on Bi1).", "At 300 K its phonons are strongly damped. Heat then also shifts their frequencies, which is left out, and can change the value by a third or more.", "A separate calculation of its harmonic spectrum, by frozen waves, found no imaginary mode at its own wavevectors.", "The remaining notes are on the crystal's structure and ground state.", "At its size, the gap in r²SCAN is typically 20 to 40% too narrow, by our tests, and can be under half the real one."]}, "run_times": {"this_property": ["Drawing of randomly displaced supercells: 1 s on 4 vCPUs (AMD EPYC).", "r²SCAN single point, 68 runs: from 11 s (66 atoms, 6 k-points) to 64 s (110 atoms, 12 k-points) on 16 vCPUs (AMD EPYC), summing to 30 min.", "r²SCAN DFPT permittivity and Born charges with their ground state (22 atoms, 4×4×4 k-mesh, further k-points of its own for the field's response): 75 s on 16 vCPUs (AMD EPYC).", "phono3py and FourPhonon, phonon Boltzmann transport with three-phonon scattering and randomly sampled four-phonon processes, after a fit of force constants to given forces (22 atoms, 250 three-phonon q-points): 6.0 min on 16 vCPUs (AMD EPYC).", "Together these used 10 vCPU-hours."]}}